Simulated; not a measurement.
{"formula": "VMo3Cr4", "space_group": "Pmmm", "property": "plasma frequency and Fermi velocity", "method": {"name": "r²SCAN", "program": "The DFT code and BoltzTraP2 26.3.1", "known_error": "In our tests on 28 metals, its plasma frequencies missed the measured ones by 13% in the median and were mostly too high, most of all in the magnets Fe and FeSn, at 1.7 and 2.6 times the measured."}, "notes": ["BoltzTraP2 interpolated the bands from 5760 irreducible k-points. The sums over the Fermi surface are at 300 K, without spin–orbit coupling. The plasma frequency is Drude's, unscreened. All electrons are taken to have one mean free path λ, which isn't calculated. Correlations that make electrons heavier are left out.", "These are the figures of the magnetic order that is given, and can change much with that order.", "The remaining notes are on the crystal's structure and ground state.", "r²SCAN puts the magnetic metals Cr, Fe and Co too low in energy beside many of their compounds, so one that has been made can seem unstable, most of all where that element is among its competing phases.", "r²SCAN can give a metal moments that are too large, or that the real one lacks, and can choose the wrong order."], "structure": {"cell": {"a": 2.997, "b": 4.24, "c": 8.464}, "sites": [["V", "1a", 0, 0, 0], ["Mo", "1c", 0, 0, 0.5], ["Mo", "2r", 0, 0.5, 0.2467], ["Cr", "1f", 0.5, 0.5, 0], ["Cr", "1h", 0.5, 0.5, 0.5], ["Cr", "2s", 0.5, 0, 0.2478]], "relaxed_in": "r²SCAN", "starting_structure": "a calculated one from the Alexandria database"}, "values": {"plasma_frequency_eV": 5.8, "rms_fermi_velocity_1e5_m_per_s": 6.54, "resistivity_times_mean_free_path_1e-16_ohm_m2": 10.2, "lowest_plasma_frequency_eV": 5.48, "highest_plasma_frequency_eV": 6.02, "resistivity_times_mean_free_path_along_best_axis_1e-16_ohm_m2": 9.46, "resistivity_times_mean_free_path_along_worst_axis_1e-16_ohm_m2": 11.4, "spin_polarisation_of_current_percent": -19}, "ground_state": {"method": "r²SCAN", "program": "dft", "energy_above_hull_meV_per_atom": 160, "magnetic_order": "ferrimagnetic"}, "notes_on_the_results": {"notes": ["The plasma frequency is 6.02 eV along a, 5.87 along b and 5.48 along c, with a root mean square of 5.80.", "The resistivity times λ is 9.46 × 10⁻¹⁶ Ω m² along a, 9.82 along b and 11.4 along c, with a harmonic mean of 10.2.", "The mean plasma frequency is 3.69 eV for the majority spin and 4.47 eV for the minority spin, which add in squares. In these sums the two spins have 0.15 and 0.25 states per eV and atom, with root-mean-square velocities of 6.85 and 6.35 × 10⁵ m/s. With one relaxation time, the current's spin polarisation is 19%, in favour of the minority spin."]}, "run_times": {"this_property": ["r²SCAN single point with band energies, 21 runs (8 atoms, 840 k-points, spin-polarised): from 12 s (bands at 320 k-points) to 47 s (bands at 640 k-points) on 16 vCPUs, summing to 6.5 min.", "BoltzTraP2, band interpolation and Boltzmann transport, 4 runs (8 atoms): from 18 s (25 bands, 130 irreducible k-points) to 40 s (25 bands, 2,112 irreducible k-points) on 4 vCPUs (AMD EPYC), summing to 1.7 min.", "BoltzTraP2, band interpolation and Boltzmann transport (8 atoms, 25 bands, 5,760 irreducible k-points): 2.0 min on 32 vCPUs (Intel Xeon).", "Together these used 2.9 vCPU-hours."]}}